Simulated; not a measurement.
{"property": "energy of a planar fault", "host": "AlSb", "host_structure": "zinc-blende", "fault": "coherent twin boundary on (1 1 1)", "condition": "+2% of biaxial strain", "series": ["The coherent twin boundary on (1 1 1) in zinc-blende AlSb, by biaxial strain"], "definition": "The energy is the excess over the perfect crystal, for each unit of the fault's area. The twin is a rotated one, which keeps the crystal's polarity. The strain lies in the fault's plane, and the crystal is free along the normal.", "method": "r²SCAN, with plane waves and PAW, in a periodic cell of 40 atoms with no vacuum, and two boundaries in its 71 Å. The stacking defines the structure, so none was searched for. The atoms and the cell relaxed along the normal, keeping the threefold symmetry. The plane waves faded out smoothly about a cutoff of 300 eV, with Gaussian smearing of 0.01 eV, and energies are taken to zero width. It was relaxed on 6×6×1 k-points, and its energy is on 10×10×1. The DFT code's search for lower electronic states ran on each final structure, and included magnetic ones. HSE06, PBEsol and LDA repeated it as single points on r²SCAN's structures, at 300, 300 and 300 eV. The structures were scaled by 0.997 for PBEsol and 0.989 for LDA, which brings the pure host to that functional's own volume. HSE06 took the coarser mesh, and its energies add r²SCAN's change from that to the finer one. TASK gave band edges alone. There is no spin–orbit coupling, and no vibration or temperature. Neighbours are listed out to 3.26 Å, or to 1.22 times the nearest one's distance if that is more.", "known_errors": "Against measured intrinsic, I2 and single Shockley faults in 20 semiconductors, the median error was 10% (6 mJ/m²) in r²SCAN, 11% in HSE06, 18% in PBEsol and 29% in LDA. r²SCAN missed by a factor of 1.7 to 4.6 in ZnO, where it was low, and in GaN, InN, BeO, ZnS and ZnSe, where it was high. Other stackings' energies weren't checked. Cells half as long again moved 14 faults' energies by 1.2 mJ/m² (0.5%) on average, and at most by 9 (2.5%). The effect of strain or of carriers hasn't been checked against measurements.", "fault_energy_mJ_per_m2": {"r2SCAN": 19.0, "HSE06": 17.4, "PBEsol": 14.6, "LDA": 15.5}, "agreement": "The methods agree on the sign. They span 4.4, or 26% of their mean size.", "band_edges": {"about": "These are one-electron levels of the repeated cell, with no exciton. Each shift is from the perfect crystal's edge, aligned by the atoms' potentials midway between faults, and a narrowing over the gap means that the bands overlap. r²SCAN looked for the edges at the crystal's valleys and along lines of the plane's zone, and the other functionals took its best k-points, which are in the cell's first two reciprocal vectors. A share is a level's within 4 Å of a fault's middle, where 20% of the atoms lie. A level that the fault binds weakly or repels depends on the faults' spacing, and on the field that their steps of potential leave between them. A shift away from the gap comes from the repetition, and a lone fault has none. Against 12 measured falls of an exciton's energy at stacking faults, HSE06's narrowing had a median error of 23% (0.03 eV). It was within 15% for six of seven faults in 4H-SiC and 78% too large for the (4,1) fault, and 31 to 52% too small in GaN, ZnO and GaAs. Other boundaries' levels weren't checked. Cells half as long again moved five narrowings by 0.02 eV (14%) on average, and more than doubled 3C-SiC's, which is polar.", "HSE06": {"perfect_gap_eV": 1.442, "narrowing_eV": 0.054, "last_filled_level": {"shift_eV": -0.003, "share_near_a_fault": 0.2, "k_in_the_plane": [0.0, 0.0]}, "first_empty_level": {"shift_eV": -0.057, "share_near_a_fault": 0.59, "k_in_the_plane": [0.0, 0.0]}}, "r2SCAN": {"perfect_gap_eV": 1.205, "narrowing_eV": 0.049, "last_filled_level": {"shift_eV": -0.003, "share_near_a_fault": 0.2, "k_in_the_plane": [0.0, 0.0]}, "first_empty_level": {"shift_eV": -0.051, "share_near_a_fault": 0.58, "k_in_the_plane": [0.0, 0.0]}}, "TASK": {"perfect_gap_eV": 1.966, "narrowing_eV": 0.06, "last_filled_level": {"shift_eV": -0.002, "share_near_a_fault": 0.2, "k_in_the_plane": [0.0, 0.0]}, "first_empty_level": {"shift_eV": -0.062, "share_near_a_fault": 0.63, "k_in_the_plane": [0.0, 0.0]}}, "agreement_on_the_narrowing": "The methods agree on the sign. They span 0.011, or 20% of their mean size."}, "rise_in_an_electron's_potential_energy_across_the_fault_towards_the_cation_face_eV": {"r2SCAN": 0.008, "HSE06": 0.009, "PBEsol": 0.009, "LDA": 0.008}, "at_the_fault_r2SCAN": {"energy_for_each_cell_of_the_plane_meV": 20.4, "area_of_that_cell_ang2": 17.19, "on_the_coarser_mesh_mJ_per_m2": 19.3, "expansion_along_the_normal_ang": 0.021, "layers_by_cubic_or_hexagonal_stacking": "ccccchccccccccchcccc", "nearest_inequivalent_atoms": [{"element": "Al", "height_ang": -4.89, "stacking": "cubic", "neighbours_ang": "1 Sb at 2.677, 3 Sb at 2.710", "bader_charge_e": 1.8}, {"element": "Sb", "height_ang": -2.21, "stacking": "cubic", "neighbours_ang": "1 Al at 2.677, 3 Al at 2.713", "bader_charge_e": -1.8}, {"element": "Al", "height_ang": -1.35, "stacking": "hexagonal", "neighbours_ang": "1 Sb at 2.693, 3 Sb at 2.713", "bader_charge_e": 1.79}, {"element": "Sb", "height_ang": 1.35, "stacking": "hexagonal", "neighbours_ang": "1 Al at 2.693, 3 Al at 2.711", "bader_charge_e": -1.79}, {"element": "Al", "height_ang": 2.2, "stacking": "cubic", "neighbours_ang": "1 Sb at 2.677, 3 Sb at 2.711", "bader_charge_e": 1.8}, {"element": "Sb", "height_ang": 4.88, "stacking": "cubic", "neighbours_ang": "1 Al at 2.677, 3 Al at 2.710", "bader_charge_e": -1.79}]}, "perfect_crystal_r2SCAN": {"space_group": "F-43m (216)", "unstrained_cell_to_which_the_indices_refer": {"a_ang": 6.178, "b_ang": 6.178, "c_ang": 6.178, "alpha": 90.0, "beta": 90.0, "gamma": 90.0}, "bulk_modulus_at_fixed_shape_and_sites_GPa": 56, "unstrained_gap_eV": 1.5, "stress_xx_yy_zz_GPa_tension_positive": [2.3, 2.3, 0.0], "atoms": [{"element": "Sb", "neighbours_ang": "1 Al at 2.678, 3 Al at 2.710", "bader_charge_e": -1.79}, {"element": "Al", "neighbours_ang": "1 Sb at 2.678, 3 Sb at 2.710", "bader_charge_e": 1.79}]}, "structure_r2SCAN": {"space_group": "P6_3mc (186)", "cell_ang": [[4.456, 0.0, 0.0], [2.228, 3.859, 0.0], [0.0, 0.0, 70.677]], "atoms_ang": ["Al 0.000 0.000 -0.021", "Sb 0.000 0.000 2.658", "Al 4.456 2.573 3.511", "Sb 4.456 2.573 6.190", "Al 2.228 1.286 7.042", "Sb 2.228 1.286 9.721", "Al 0.000 0.000 10.574", "Sb 0.000 0.000 13.253", "Al 4.456 2.573 14.105", "Sb 4.456 2.573 16.783", "Al 2.228 1.286 17.645", "Sb 2.228 1.286 20.337", "Al 4.456 2.573 21.194", "Sb 4.456 2.573 23.871", "Al 0.000 0.000 24.723", "Sb 0.000 0.000 27.402", "Al 2.228 1.286 28.255", "Sb 2.228 1.286 30.933", "Al 4.456 2.573 31.786", "Sb 4.456 2.573 34.465", "Al 0.000 0.000 35.318", "Sb 0.000 0.000 37.996", "Al 2.228 1.286 38.849", "Sb 2.228 1.286 41.528", "Al 4.456 2.573 42.381", "Sb 4.456 2.573 45.059", "Al 0.000 0.000 45.912", "Sb 0.000 0.000 48.591", "Al 2.228 1.286 49.444", "Sb 2.228 1.286 52.121", "Al 4.456 2.573 52.983", "Sb 4.456 2.573 55.676", "Al 2.228 1.286 56.532", "Sb 2.228 1.286 59.209", "Al 0.000 0.000 60.062", "Sb 0.000 0.000 62.740", "Al 4.456 2.573 63.593", "Sb 4.456 2.573 66.272", "Al 2.228 1.286 67.125", "Sb 2.228 1.286 69.803"]}, "run_times": ["r²SCAN relaxation of the perfect crystal, in the DFT code (2 atoms): 8 s on 8 vCPUs (AMD EPYC).", "r²SCAN relaxation of a fault, with single points of it and of the perfect crystal, in the DFT code (40 atoms): 312 s on 16 vCPUs (AMD EPYC 9755).", "HSE06 single points on r²SCAN's structures, in the DFT code (40 atoms): 1,090 s on 16 vCPUs (Intel Xeon Platinum 8488C).", "PBEsol search for the perfect crystal's volume, in the DFT code (2 atoms): 4 s on 8 vCPUs (AMD EPYC).", "PBEsol single points on r²SCAN's structures, in the DFT code (40 atoms): 214 s on 16 vCPUs (AMD EPYC 9755).", "LDA search for the perfect crystal's volume, in the DFT code (2 atoms): 4 s on 8 vCPUs (AMD EPYC).", "LDA single points on r²SCAN's structures, in the DFT code (40 atoms): 134 s on 16 vCPUs (Intel Xeon).", "TASK single points on r²SCAN's structures, in the DFT code (40 atoms): 295 s on 16 vCPUs (Intel Xeon)."]}